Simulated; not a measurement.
{"film": "amorphous sp²-bonded BN", "gas": "HCl", "bond": "B–N", "reaction": "B–N + HCl → B–Cl + H–N", "method": "Plane-wave PAW DFT in VASP 6.6.1, at Γ, in fixed periodic cells with one molecule and no spin. The learned potential PET-MAD, with D3(BJ), proposed paths from each bond's roomiest sides, chose the bonds that DFT repeats, and chose the optimiser's steps. r²SCAN+rVV10 converged every minimum and saddle on its own forces at 400 eV, and relaxed down both sides of each saddle. Vibrations, and the energies that an outcome or a doubt quotes, are also at those settings. The other energies are single points at those structures, at 600 eV and with harder PAW datasets for most non-metals, in r²SCAN+rVV10, r²SCAN, rev-vdW-DF2 and PBE0-D3(BJ), of which the last three may prefer other structures. The top and the products were also tried as a triplet and with opposed spins, in r²SCAN+rVV10.", "cells": "The film is modelled by 5 periodic cells, with no surface, which were chosen from 12 for a low energy and a wide gap. Each was built from chosen groups, with no dangling bond, by Wooten, Winer and Weaire's bond switching on our own rough springs, at a chosen 2.1 g/cm³, so its chemistry is assumed, and a deposited film has more defects. The learned potential PET-MAD-S 1.6 then relaxed each, with or without a brief anneal, and kept whichever of 20 or more local disturbances lowered it, and r²SCAN+rVV10 relaxed it to zero stress. This record uses 3 of them, with their atoms relaxed again in VASP.", "atoms_in_a_cell": {"B": 66, "N": 66}, "check_against_measurements": "These reactions missed our check against the literature, which is thin, and covers only H₂O and H₂ at Si–O, Ge–O, Si–Si and Si–N. With zero-point energies, r²SCAN+rVV10's lowest energies of reaction were 0.5 to 1.6 eV under four measured enthalpies, in silica, a sodium silicate and amorphous silicon, with one sign right. That mean error of 1.1 eV, or 530% of their size, misses both our first mark of 35% and the looser 0.3 eV that replaced it. Looking afterwards, we found each measured value between our lowest and typical ones, so these quickly made cells' most strained bonds are probably weaker than those that such measurements see. Only two of three measured orders were right, as H₂ came out harder to free from silicon than from its nitride. Two barriers met their mark of 25% on average, which says little: H₂'s release from silicon was 36% too high, and SiO₂'s typical barrier for H₂O matched a value that a model only extrapolates from the growth of cracks.", "known_errors": "In 14 such reactions of small molecules, all four functionals put the top too low against CCSD(T), by 0.16 to 0.23 eV on average (12 to 18%). So their agreement doesn't bound the error, and a rate may be 10³ to 10⁴ times too high at 25 °C, though tunnelling would raise the true one. Their energies of reaction were 0.03 to 0.05 eV off (4 to 8%). At 26 bonds in films, none of them a sulphide or selenide, our second DFT code agreed in r²SCAN+rVV10 to about 0.01 eV (1 to 2%). So did a 2×2×2 mesh, but for In₂O₃ and silicon's Si–Si, where it was 0.05 to 0.08 eV higher (3 to 13%). The search can miss the molecule's lowest pose near a bond, which leaves a barrier too low. The rest is by the learned potential. In a cell twice as wide, tops moved by 0.05 eV on average (3%) and products by 0.08 eV (13%), mostly down. The choice of random bonds leaves a typical value unsure by about 0.2 eV (11% of a top, and 27% of an energy of reaction), and a lowest value depends on these cells' few most strained bonds. In eight cases of silicon's compounds with no metal, a search with twice the effort moved no lowest or median top or energy of reaction by over 0.07 eV (7% of their mean size).", "definitions": "The molecule H–Y splits across one of the film's bonds M–X, to give M–Y and X–H. Here M is B, X is N, and Y is the molecule's Cl. Energies over the free gas include the strain of making room in a cell of fixed volume, which a surface would spare, and which can outweigh the bonds' own energies in a dense film or for a large molecule. The molecule reacts alone, inside the film. A second molecule, a surface, a charge or a radical can lower the barrier greatly. Other reactions, as where H goes to an atom that isn't bonded to M, weren't searched, and may be easier or end lower. These products too may lie lower once they have moved further apart. The top is the path's highest saddle, and the barrier counts from the lowest minimum found before it, which is usually the intact molecule near the bond or bound to M. Its way through the film to that minimum isn't included, and may be the slower step. The potential also proposed other forms of the molecule and of the products near the path's two ends, and the ways between those and the path weren't followed. The energy of reaction is that of the products' lowest form found. Where the film relaxed lower once the gas was taken away, energies count from that. Rates are for one bond, by harmonic transition-state theory, with no tunnelling or back reaction. Only the molecule, M, X and X's own H vibrate, none more softly than 60 cm⁻¹. A prefactor goes with the barrier as given, and so holds the zero-point term. The rate at 1 bar is the rate once there times the chance that a molecule is there, in equilibrium with an ideal gas, and free energies have each gas at 1 bar. The film needn't last at these temperatures.", "search": "The cells have 594 such bonds. The potential searched 24 at random, and 24 more whose tops or products were their cell's lowest in a quicker look at the rest. At the random ones it found a saddle at 12, products that didn't last at 6, the molecule splitting at another bond first at 5 and the molecule falling apart once it was put there at 1. Those counts aren't DFT's.", "summary_eV": {"the lowest top over the free gas": {"r²SCAN+rVV10": -0.54, "r²SCAN": -0.2, "rev-vdW-DF2": -0.49, "PBE0-D3(BJ)": -0.45, "note": "Of the 6 bonds studied, the molecule splits at another bond first at 3 and falls apart with no barrier once it's put there at 1. The lowest start with no barrier lies about 0.5 eV under the free gas, in r²SCAN+rVV10. By the potential, the molecule splits at another bond first at 5 of 24 random bonds, so it may have easier ways to react."}, "the barrier at the bond with the lowest top": {"r²SCAN+rVV10": 0.02, "r²SCAN": 0.02, "rev-vdW-DF2": 0.03, "PBE0-D3(BJ)": 0.05, "note": "Of the 6 bonds studied, the molecule splits at another bond first at 3 and falls apart with no barrier once it's put there at 1. By the potential, the molecule splits at another bond first at 5 of 24 random bonds, so it may have easier ways to react."}, "the lowest energy of reaction": {"r²SCAN+rVV10": -2.53, "r²SCAN": -2.2, "rev-vdW-DF2": -2.36, "PBE0-D3(BJ)": -2.64}, "a typical top over the free gas": {"note": "Of the 3 typical bonds studied, the molecule splits at another bond first at 2."}, "a typical barrier": {"note": "Of the 3 typical bonds studied, the molecule splits at another bond first at 2."}, "a typical energy of reaction": {"r²SCAN+rVV10": 0.36, "r²SCAN": 0.7, "rev-vdW-DF2": 0.39, "PBE0-D3(BJ)": 0.36, "note": "It's over 3 bonds. The potential found a path of this reaction's own at only 13 of 24 random bonds."}}, "methods_agree_on": {"the sign of the lowest energy of reaction": true, "the sign of a typical energy of reaction": true, "the order of the bonds' tops": true, "the order of their energies of reaction": true}, "bonds": [{"cell": 1, "atoms_M_and_X": [14, 88], "chosen_for": "being typical", "outcome": "By DFT, the molecule splits at another bond first, so only these products are given, as DFT relaxed them from the potential's.", "over_the_free_gas_and_the_bare_film_eV": {"products": {"r²SCAN+rVV10": -0.13, "r²SCAN": 0.22, "rev-vdW-DF2": -0.19, "PBE0-D3(BJ)": 0.0}}, "r²SCAN+rVV10": {"zero-point_energies_to_add_eV": {"products": 0.13}, "bare_film": {"M's_neighbours_Å": "N 1.43, N 1.43, N 1.47", "X's_neighbours_Å": "B 1.46, B 1.47, B 1.49", "angles_at_X_from_M_degrees": [110, 122], "distances_Å": {"M–X": 1.47}, "Bader_charges": {"M": 2.27, "X": -2.25}, "gap_at_Γ_eV": {"r²SCAN+rVV10": 2.6, "PBE0-D3(BJ)": 4.21}}, "products": {"distances_Å": {"M–X": 2.89, "M–Y": 1.77, "Y–H": 4.17, "X–H": 1.01}, "Bader_charges": {"M": 2.23, "X": -1.91, "Y": -0.72, "H": 0.42}, "Y's_neighbours_Å": "B 1.77", "gap_at_Γ_eV": {"r²SCAN+rVV10": 2.61, "PBE0-D3(BJ)": 4.24}}, "atoms_about_M_in_the_products_Å": "B(M) 0.00 0.00 0.00; N -0.17 -0.04 -1.46; N 0.93 0.97 0.58; Cl(Y) -1.01 -0.97 1.08; B 0.17 2.20 0.70; B 0.16 -1.30 -2.18; B -0.85 1.00 -2.24; B 2.22 0.88 1.30; N -1.28 2.35 0.51; B 1.27 -2.51 -0.47; H(H) 2.40 -0.85 -1.32; N(X) 2.37 -1.55 -0.59; N 0.15 -2.60 -1.44; N 2.93 -0.36 1.63; N 1.20 -3.22 0.81; B 3.19 -1.41 0.66; N 0.55 -1.22 -3.56; B 2.22 -2.83 1.75; B 1.71 -0.59 -4.18; N 3.59 -2.75 1.19", "rates": {"25 °C": {"free_energy_of_reaction_eV": 0.43}, "400 °C": {"free_energy_of_reaction_eV": 1.0}, "900 °C": {"free_energy_of_reaction_eV": 1.72}}}}, {"cell": 1, "atoms_M_and_X": [19, 71], "chosen_for": "being typical", "outcome": "By DFT, the molecule splits at another bond first, so only these products are given, as DFT relaxed them from the potential's.", "over_the_free_gas_and_the_bare_film_eV": {"products": {"r²SCAN+rVV10": 0.08, "r²SCAN": 0.41, "rev-vdW-DF2": 0.19, "PBE0-D3(BJ)": 0.07}}, "r²SCAN+rVV10": {"zero-point_energies_to_add_eV": {"products": 0.19}, "bare_film": {"M's_neighbours_Å": "N 1.45, N 1.46, N 1.49", "X's_neighbours_Å": "B 1.46, B 1.48, B 1.51", "angles_at_X_from_M_degrees": [121, 129], "distances_Å": {"M–X": 1.46}, "Bader_charges": {"M": 2.26, "X": -2.27}, "gap_at_Γ_eV": {"r²SCAN+rVV10": 2.6, "PBE0-D3(BJ)": 4.21}}, "products": {"distances_Å": {"M–X": 2.34, "M–Y": 1.78, "Y–H": 2.43, "X–H": 1.01}, "Bader_charges": {"M": 2.22, "X": -1.91, "Y": -0.73, "H": 0.4}, "Y's_neighbours_Å": "B 1.78", "gap_at_Γ_eV": {"r²SCAN+rVV10": 2.65, "PBE0-D3(BJ)": 4.26}}, "atoms_about_M_in_the_products_Å": "B(M) 0.00 0.00 0.00; N -1.14 -0.04 0.88; N -0.06 0.90 -1.17; Cl(Y) 1.58 -0.35 0.75; H(H) 0.91 -1.20 -1.43; B -1.05 1.34 1.44; N(X) 0.06 -1.74 -1.56; B -1.03 1.94 -0.95; B 0.62 0.86 -2.43; B -2.54 -0.34 0.76; N -1.30 2.33 0.41; N 1.90 0.11 -2.65; B 0.24 -3.11 -1.08; B -0.46 -1.78 -2.94; B 3.15 -0.12 -1.88; B 1.44 -1.03 -3.41; N 3.38 -1.55 -1.54; B 2.38 -2.57 -1.99; N -1.05 -3.79 -0.89; N 1.60 -3.54 -1.09; N 0.13 -1.00 -4.02; B -2.03 -3.19 -1.77; N -1.56 -2.64 -3.07; N 1.94 -2.45 -3.39", "rates": {"25 °C": {"free_energy_of_reaction_eV": 0.71}, "400 °C": {"free_energy_of_reaction_eV": 1.31}, "900 °C": {"free_energy_of_reaction_eV": 2.09}}}}, {"cell": 2, "atoms_M_and_X": [20, 123], "chosen_for": "low products", "outcome": "By the potential, the molecule splits at another bond first, so only these products are given, as DFT relaxed them from the potential's.", "over_the_free_gas_and_the_bare_film_eV": {"products": {"r²SCAN+rVV10": -2.53, "r²SCAN": -2.2, "rev-vdW-DF2": -2.36, "PBE0-D3(BJ)": -2.64}}, "r²SCAN+rVV10": {"zero-point_energies_to_add_eV": {"products": 0.2}, "bare_film": {"M's_neighbours_Å": "N 1.45, N 1.48, N 1.51", "X's_neighbours_Å": "B 1.51, B 1.51, B 1.52", "angles_at_X_from_M_degrees": [105, 135], "distances_Å": {"M–X": 1.51}, "Bader_charges": {"M": 2.28, "X": -2.23}, "gap_at_Γ_eV": {"r²SCAN+rVV10": 2.6, "PBE0-D3(BJ)": 4.25}}, "products": {"distances_Å": {"M–X": 3.31, "M–Y": 1.75, "Y–H": 4.36, "X–H": 1.01}, "Bader_charges": {"M": 2.22, "X": -1.91, "Y": -0.74, "H": 0.42}, "Y's_neighbours_Å": "B 1.75", "gap_at_Γ_eV": {"r²SCAN+rVV10": 2.73, "PBE0-D3(BJ)": 4.35}}, "atoms_about_M_in_the_products_Å": "B(M) 0.00 0.00 0.00; N -1.03 0.07 -0.97; N 1.16 -0.82 -0.04; Cl(Y) -0.15 1.10 1.36; B -1.85 1.25 -1.18; B -1.25 -0.87 -2.04; B 1.93 -1.32 1.12; B 1.63 -1.63 -1.23; H(H) 0.58 0.89 -2.93; N -2.61 1.90 -0.12; N(X) 1.43 1.37 -2.65; N 2.36 -1.02 -2.31; B 2.55 0.48 -2.36; N -1.91 1.84 -2.47; B -1.96 3.06 0.44; N -1.63 -0.38 -3.30; N 0.34 0.47 3.89; B 1.38 2.83 -2.50; B -1.65 1.00 -3.60; B 1.27 1.55 3.74; B 0.56 3.75 2.36; N 3.84 1.13 -2.02; N 0.20 3.77 -2.59; N 2.62 3.40 -2.14; B 3.80 2.59 -1.96; N -1.35 1.41 -4.94", "rates": {"25 °C": {"free_energy_of_reaction_eV": -1.89}, "400 °C": {"free_energy_of_reaction_eV": -1.28}, "900 °C": {"free_energy_of_reaction_eV": -0.49}}}}, {"cell": 3, "atoms_M_and_X": [35, 83], "chosen_for": "being typical", "outcome": "The path has 2 saddles. The barrier counts from another minimum of the molecule's, which lies 1.74 eV under the path's start.", "over_the_free_gas_and_the_bare_film_eV": {"before the top": {"r²SCAN+rVV10": 0.28, "r²SCAN": 0.64, "rev-vdW-DF2": 0.3, "PBE0-D3(BJ)": 0.26}, "top": {"r²SCAN+rVV10": 2.12, "r²SCAN": 2.49, "rev-vdW-DF2": 2.03, "PBE0-D3(BJ)": 2.1}, "products": {"r²SCAN+rVV10": 1.13, "r²SCAN": 1.48, "rev-vdW-DF2": 1.17, "PBE0-D3(BJ)": 1.02}}, "barrier_eV": {"r²SCAN+rVV10": 1.84, "r²SCAN": 1.86, "rev-vdW-DF2": 1.73, "PBE0-D3(BJ)": 1.84}, "r²SCAN+rVV10": {"zero-point_energies_to_add_eV": {"before the top": 0.07, "top": 0.01, "products": 0.17}, "top's_imaginary_wavenumber_with_the_rest_of_the_film_held_per_cm": 545, "each_step's_start,_saddle_and_end_over_the_path's_start,_at_the_search's_settings,_eV": [[0.0, 0.08, -0.33], [-0.82, -0.23, -0.56]], "bare_film": {"M's_neighbours_Å": "N 1.44, N 1.45, N 1.49", "X's_neighbours_Å": "B 1.44, B 1.45, B 1.49", "angles_at_X_from_M_degrees": [110, 119], "distances_Å": {"M–X": 1.44}, "Bader_charges": {"M": 2.26, "X": -2.26}, "gap_at_Γ_eV": {"r²SCAN+rVV10": 2.4, "PBE0-D3(BJ)": 4.03}}, "before the top": {"distances_Å": {"M–X": 1.44, "M–Y": 4.07, "Y–H": 1.3, "X–H": 3.87}, "Bader_charges": {"M": 2.25, "X": -2.26, "Y": -0.34, "H": 0.31}, "Y's_neighbours_Å": "H 1.30", "gap_at_Γ_eV": {"r²SCAN+rVV10": 2.41, "PBE0-D3(BJ)": 4.05}}, "top": {"distances_Å": {"M–X": 1.49, "M–Y": 3.03, "Y–H": 1.49, "X–H": 1.4}, "Bader_charges": {"M": 2.26, "X": -2.14, "Y": -0.52, "H": 0.41}, "gap_at_Γ_eV": {"r²SCAN+rVV10": 2.42, "PBE0-D3(BJ)": 4.06}}, "products": {"distances_Å": {"M–X": 2.62, "M–Y": 1.8, "Y–H": 2.6, "X–H": 1.02}, "Bader_charges": {"M": 2.16, "X": -1.92, "Y": -0.73, "H": 0.42}, "Y's_neighbours_Å": "B 1.80", "gap_at_Γ_eV": {"r²SCAN+rVV10": 2.4, "PBE0-D3(BJ)": 4.02}}, "atoms_about_M_at_the_top_Å": "B(M) 0.00 0.00 0.00; N 1.22 -0.41 0.64; N 0.01 0.37 -1.43; N(X) -1.31 -0.39 0.60; H(H) -0.98 0.33 1.76; B 1.73 -1.10 -0.58; B -0.26 -0.99 -2.01; B -1.09 -1.67 1.35; N 0.68 -1.94 -1.34; B 1.17 -0.97 2.01; B 0.99 1.26 -2.04; B -2.59 0.06 -0.16; N 0.02 -1.81 2.24; N 2.11 1.69 -1.16; Cl(Y) -0.19 0.85 2.90; N -1.22 2.77 0.73; N -3.20 1.30 0.28; N -3.25 -0.58 -1.32; N -2.07 -2.71 1.24; B -1.45 2.71 2.22; N 2.16 -0.72 3.06; B -3.61 1.44 1.69; N -2.74 2.09 2.68; N -0.64 3.49 3.15; B 1.62 -0.75 4.43; B -0.95 1.19 5.41; N -0.18 2.43 5.45", "rates": {"25 °C": {"log10_prefactor_per_s": 13.5, "log10_rate_once_there_per_s": -17.6, "log10_rate_at_1_bar_per_s": -30.7, "its_range_over_the_methods": [-37.1, -29.2], "free_energy_of_reaction_eV": 1.76}, "400 °C": {"log10_prefactor_per_s": 12.9, "log10_rate_once_there_per_s": -0.8, "log10_rate_at_1_bar_per_s": -10.9, "its_range_over_the_methods": [-13.7, -10.2], "free_energy_of_reaction_eV": 2.38}, "900 °C": {"log10_prefactor_per_s": 12.8, "log10_rate_once_there_per_s": 4.9, "log10_rate_at_1_bar_per_s": -3.9, "its_range_over_the_methods": [-5.6, -3.6], "free_energy_of_reaction_eV": 3.17}}}, "doubts": ["Some of these results are doubtful; see the notes after them."], "notes_on_the_results": {"doubts": ["The path's stretches weren't all joined by saddles' own descents, so it may have a further hump."]}}, {"cell": 3, "atoms_M_and_X": [37, 129], "chosen_for": "a low top", "outcome": "The intact molecule has a shallow minimum there, from which a scan found no hump of over 0.06 eV. It then stops short of the products, which lie past a saddle lower than that start. M and X stay bonded in the products.", "over_the_free_gas_and_the_bare_film_eV": {"before the top": {"r²SCAN+rVV10": -0.49, "r²SCAN": -0.14, "rev-vdW-DF2": -0.47, "PBE0-D3(BJ)": -0.41}, "products": {"r²SCAN+rVV10": -1.03, "r²SCAN": -0.68, "rev-vdW-DF2": -0.98, "PBE0-D3(BJ)": -1.01}}, "r²SCAN+rVV10": {"zero-point_energies_to_add_eV": {"before the top": 0.05, "products": 0.18}, "each_step's_start,_saddle_and_end_over_the_path's_start,_at_the_search's_settings,_eV": [[-0.27, -0.06, -0.53]], "bare_film": {"M's_neighbours_Å": "N 1.45, N 1.47, N 1.51", "X's_neighbours_Å": "B 1.45, B 1.49, B 1.50", "angles_at_X_from_M_degrees": [112, 115], "distances_Å": {"M–X": 1.45}, "Bader_charges": {"M": 2.26, "X": -2.27}, "gap_at_Γ_eV": {"r²SCAN+rVV10": 2.4, "PBE0-D3(BJ)": 4.03}}, "before the top": {"distances_Å": {"M–X": 1.47, "M–Y": 3.3, "Y–H": 1.34, "X–H": 1.81}, "Bader_charges": {"M": 2.26, "X": -2.24, "Y": -0.43, "H": 0.36}, "Y's_neighbours_Å": "H 1.34", "gap_at_Γ_eV": {"r²SCAN+rVV10": 2.38, "PBE0-D3(BJ)": 4.01}}, "products": {"distances_Å": {"M–X": 1.71, "M–Y": 1.92, "Y–H": 2.31, "X–H": 1.02}, "Bader_charges": {"M": 2.2, "X": -1.94, "Y": -0.73, "H": 0.44}, "Y's_neighbours_Å": "B 1.92", "gap_at_Γ_eV": {"r²SCAN+rVV10": 2.39, "PBE0-D3(BJ)": 4.03}}, "atoms_about_M_in_the_products_Å": "B(M) 0.00 0.00 0.00; N 1.49 0.04 0.21; N -0.83 -0.25 1.28; N(X) -0.41 1.45 -0.81; Cl(Y) -0.50 -1.21 -1.41; H(H) -1.09 1.02 -1.44; B 2.06 1.40 0.19; B -2.04 -1.04 1.02; B 2.21 -1.11 0.65; B 0.75 1.72 -1.75; B -0.55 0.45 2.48; B -1.34 2.47 -0.09; N 0.30 1.63 2.29; N 1.52 -2.40 0.80; N 1.98 2.13 -1.09; N -2.71 2.01 -0.42; N 0.57 1.61 -3.15; N -0.97 3.46 0.90; B -3.21 1.92 -1.77; N -2.50 2.72 -2.78; B -1.85 2.32 -4.00", "rates": {"25 °C": {"free_energy_of_reaction_eV": -0.4}, "400 °C": {"free_energy_of_reaction_eV": 0.21}, "900 °C": {"free_energy_of_reaction_eV": 1.0}}}}, {"cell": 3, "atoms_M_and_X": [65, 82], "chosen_for": "a low top", "outcome": "The path has 2 saddles. With the final settings and zero-point energies next to no barrier is left, so it has no rate.", "over_the_free_gas_and_the_bare_film_eV": {"before the top": {"r²SCAN+rVV10": -0.56, "r²SCAN": -0.22, "rev-vdW-DF2": -0.52, "PBE0-D3(BJ)": -0.5}, "top": {"r²SCAN+rVV10": -0.54, "r²SCAN": -0.2, "rev-vdW-DF2": -0.49, "PBE0-D3(BJ)": -0.45}, "products": {"r²SCAN+rVV10": -1.32, "r²SCAN": -1.0, "rev-vdW-DF2": -1.23, "PBE0-D3(BJ)": -1.31}}, "barrier_eV": {"r²SCAN+rVV10": 0.02, "r²SCAN": 0.02, "rev-vdW-DF2": 0.03, "PBE0-D3(BJ)": 0.05}, "r²SCAN+rVV10": {"zero-point_energies_to_add_eV": {"before the top": 0.04, "top": -0.02, "products": 0.15}, "top's_imaginary_wavenumber_with_the_rest_of_the_film_held_per_cm": 412, "each_step's_start,_saddle_and_end_over_the_path's_start,_at_the_search's_settings,_eV": [[0.0, 0.03, -0.67], [-0.67, -0.64, -0.74]], "bare_film": {"M's_neighbours_Å": "N 1.44, N 1.48, N 1.49", "X's_neighbours_Å": "B 1.44, B 1.51, B 1.52", "angles_at_X_from_M_degrees": [106, 112], "distances_Å": {"M–X": 1.44}, "Bader_charges": {"M": 2.26, "X": -2.25}, "gap_at_Γ_eV": {"r²SCAN+rVV10": 2.4, "PBE0-D3(BJ)": 4.03}}, "before the top": {"distances_Å": {"M–X": 1.47, "M–Y": 3.22, "Y–H": 1.34, "X–H": 1.77}, "Bader_charges": {"M": 2.26, "X": -2.22, "Y": -0.45, "H": 0.38}, "Y's_neighbours_Å": "H 1.34", "gap_at_Γ_eV": {"r²SCAN+rVV10": 2.39, "PBE0-D3(BJ)": 4.02}}, "top": {"distances_Å": {"M–X": 1.5, "M–Y": 3.21, "Y–H": 1.48, "X–H": 1.39}, "Bader_charges": {"M": 2.26, "X": -2.15, "Y": -0.59, "H": 0.44}, "gap_at_Γ_eV": {"r²SCAN+rVV10": 2.38, "PBE0-D3(BJ)": 4.01}}, "products": {"distances_Å": {"M–X": 2.56, "M–Y": 1.81, "Y–H": 2.58, "X–H": 1.02}, "Bader_charges": {"M": 2.2, "X": -1.93, "Y": -0.75, "H": 0.44}, "Y's_neighbours_Å": "B 1.81", "gap_at_Γ_eV": {"r²SCAN+rVV10": 2.39, "PBE0-D3(BJ)": 4.03}}, "atoms_about_M_at_the_top_Å": "B(M) 0.00 0.00 0.00; N 0.83 -0.60 -1.02; N 0.50 0.75 1.17; N(X) -1.46 0.09 -0.33; H(H) -1.87 -0.92 0.52; B 1.51 1.62 0.54; B -1.86 1.43 0.33; B 0.01 -1.56 -1.84; B -1.65 0.04 -1.88; B 2.10 -0.03 -1.54; B 0.67 0.83 2.60; N 0.99 2.66 -0.31; N -1.01 -0.94 -2.69; N -1.66 2.51 -0.67; Cl(Y) -2.03 -1.81 1.70; N -2.52 1.82 1.52; N -2.42 1.03 -2.60; B -2.75 1.96 -1.54", "rates": {"25 °C": {"free_energy_of_reaction_eV": -0.73}, "400 °C": {"free_energy_of_reaction_eV": -0.16}, "900 °C": {"free_energy_of_reaction_eV": 0.58}}}}], "run_times": ["r²SCAN+rVV10 relaxation of the film alone, in VASP, 3 runs (132 atoms): 158 to 298 s each on 16 vCPUs (AMD EPYC, Intel Xeon).", "a search for the reaction's paths with the learned potential PET-MAD and D3(BJ), 2 runs (134 atoms): 11,374 to 11,640 s each on 8 vCPUs (Intel Xeon).", "a search for the reaction's paths with the learned potential PET-MAD and D3(BJ), with no result as it passed its time limit: 36,004 s on 8 vCPUs (Intel Xeon).", "a search for the reaction's paths with the learned potential PET-MAD and D3(BJ) (134 atoms): 6,748 s on 16 vCPUs (AMD EPYC).", "r²SCAN+rVV10 search for the saddle and its two sides, in VASP, with the learned potential PET-MAD choosing the steps, 5 runs (134 atoms): 2,966 to 7,916 s each on 16 vCPUs (AMD EPYC, Intel Xeon).", "r²SCAN+rVV10 relaxation of the products, in VASP, with the learned potential PET-MAD choosing the steps, 6 runs (134 atoms): 124 to 823 s each on 16 vCPUs (AMD EPYC, Intel Xeon).", "single points in r²SCAN+rVV10, then rev-vdW-DF2, then r²SCAN, then PBE0-D3(BJ), in VASP, 15 runs (2 to 134 atoms): 176 to 2,502 s each on 16 vCPUs (AMD EPYC, Intel Xeon).", "r²SCAN+rVV10 vibrations of the reacting atoms, by finite differences, in VASP, 17 runs (132 to 134 atoms): 414 to 1,161 s each on 16 vCPUs (AMD EPYC, Intel Xeon).", "r²SCAN+rVV10 single points with no spin, opposed spins and as a triplet, in VASP, 8 runs (134 atoms): 310 to 1,121 s each on 16 vCPUs (AMD EPYC, Intel Xeon).", "r²SCAN+rVV10 relaxation of the film once the gas is taken out, in VASP, with the learned potential PET-MAD choosing the steps, 7 runs (132 atoms): 139 to 385 s each on 16 vCPUs (AMD EPYC, Intel Xeon).", "r²SCAN+rVV10 relaxation and vibrations of the free gas, in VASP (2 atoms): 303 s on 16 vCPUs (Intel Xeon)."]}